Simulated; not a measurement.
{"formula": "Ta3Ir5", "space_group": "Cmmm", "property": "plasma frequency and Fermi velocity", "method": {"name": "r²SCAN", "program": "The DFT code and BoltzTraP2 26.3.1", "known_error": "In our tests on 28 metals, its plasma frequencies missed the measured ones by 13% in the median and were mostly too high, most of all in the magnets Fe and FeSn, at 1.7 and 2.6 times the measured."}, "notes": ["BoltzTraP2 interpolated the bands from 14725 irreducible k-points. The sums over the Fermi surface are at 300 K, without spin–orbit coupling, averaged over magnetic domains. The plasma frequency is Drude's, unscreened. All electrons are taken to have one mean free path λ, which isn't calculated. Correlations that make electrons heavier are left out.", "These are the figures of the magnetic order that is given, and can change much with that order."], "caution": "The crystal's structure or ground state is in some doubt; see the notes after the results.", "structure": {"cell": {"a": 7.739, "b": 8.053, "c": 3.961}, "sites": [["Ta", "2a", 0, 0, 0], ["Ta", "4j", 0, 0.2711, 0.5], ["Ir", "2b", 0.5, 0, 0], ["Ir", "4e", 0.25, 0.25, 0], ["Ir", "4h", 0.2424, 0, 0.5]], "relaxed_in": "r²SCAN", "starting_structure": "a calculated one from the Alexandria database"}, "values": {"plasma_frequency_eV": 3.87, "rms_fermi_velocity_1e5_m_per_s": 4.13, "resistivity_times_mean_free_path_1e-16_ohm_m2": 15.9, "lowest_plasma_frequency_eV": 3.81, "highest_plasma_frequency_eV": 3.95, "resistivity_times_mean_free_path_along_best_axis_1e-16_ohm_m2": 15.3, "resistivity_times_mean_free_path_along_worst_axis_1e-16_ohm_m2": 17.0}, "ground_state": {"method": "r²SCAN", "program": "dft", "energy_above_hull_meV_per_atom": 49, "magnetic_order": "antiferromagnetic"}, "notes_on_the_results": {"notes": ["The plasma frequency is 3.95 eV along a, 3.83 along b and 3.81 along c, with a root mean square of 3.87. On their own k-mesh, these sums have 0.52 states per eV and atom at the Fermi level.", "The resistivity times λ is 15.3 × 10⁻¹⁶ Ω m² along a, 15.5 along b and 17.0 along c, with a harmonic mean of 15.9.", "The remaining notes are on the crystal's structure and ground state.", "Only some starts reach its moments, and DFT often gives such a metal moments that the real one lacks, so this one's may not be real."]}, "run_times": {"this_property": ["r²SCAN single point with band energies, 63 runs (16 atoms, 336 k-points, spin-polarised): from 46 s (bands at 86 k-points) to 2.3 min (bands at 409 k-points) on 16 vCPUs (AMD EPYC), summing to 95 min.", "BoltzTraP2, band interpolation and Boltzmann transport, 4 runs (16 atoms, 20 bands): from 7 s (86 irreducible k-points) to 24 s (1,814 irreducible k-points) on 4 vCPUs (AMD EPYC), summing to 49 s.", "BoltzTraP2, band interpolation and Boltzmann transport, 2 runs (16 atoms, 20 bands): 83 s (5,414 irreducible k-points) and 14 min (14,725 irreducible k-points) on 32 vCPUs.", "Together these used 33 vCPU-hours."]}}